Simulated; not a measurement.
{"formula": "Mg8Pt2In", "space_group": "C2/m", "property": "Bader charges", "method": {"name": "r²SCAN, with Bader's analysis of the density", "program": "our DFT code", "known_error": "In our tests on over 100 crystals, our DFT code's and VASP's mean charges of an element differed by 0.01 e in the median, and by about 0.3 e at most, in perchlorates, where our DFT code's match a calculation with all the electrons."}, "notes": ["Sites are numbered by element in the order of the structure's list, and are given only where an element's atoms differ by 0.05 e or more.", "A Bader charge is not an oxidation state: in a salt it's usually smaller, and in an alloy it also counts how the atoms share the space.", "Our own script averages the atoms' charges, and gives any maximum of the density on a bond between two like atoms of a non-metal or metalloid to those atoms.", "Electrons between the atoms, as in an electride, count as an atom's unless the density has a maximum there.", "The values leave out spin–orbit coupling."], "structure": {"cell": {"a": 8.112, "b": 11.967, "c": 4.951, "beta": 103.53}, "sites": [["Mg", "4g", 0, 0.2516, 0], ["Mg", "4i", 0.384, 0, 0.1995], ["Mg", "8j", 0.1931, 0.1332, 0.5748], ["Pt", "4h", 0, 0.3185, 0.5], ["In", "2a", 0, 0, 0]], "relaxed_in": "r²SCAN", "starting_structure": "a calculated one from the Alexandria database"}, "values": {"mean_charges_e": {"Mg": 1.39, "Pt": -4.19, "In": -2.76}, "charges_of_unlike_sites_e": {"Mg1": 1.45, "Mg2": 1.32, "Mg3": 1.4}, "mean_basin_volumes_Å3": {"Mg": 8.9, "Pt": 53.8, "In": 55.1}}, "ground_state": {"method": "r²SCAN", "program": "our DFT code", "energy_above_hull_meV_per_atom": 53, "magnetic_order": "none"}, "run_times": {"this_property": ["Our DFT code, r²SCAN single point with Bader charges (11 atoms, 360 k-points): 16 s on 16 vCPUs (AMD EPYC)."]}}